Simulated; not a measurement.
{"film": "amorphous InGaZnO₄ (cooled at 270 K/ps)", "defect": "an oxygen vacancy", "method": "Plane-wave PAW DFT in VASP 6.6.1, with the potentials In_d, Ga_d_GW, Zn, O and H, at 450 eV, in a periodic amorphous cell of about 72 metal atoms, made self-consistent at the one k-point (¼, ¼, ¼). Each run begins with a rough one in PBEsol, which in a charged cell gives a BRMIX warning, as it starts from neutral atoms. Every run is a single point at a structure that r²SCAN relaxed in our DFT code, in a cell that a learned potential had quenched. A defect's structure is a minimum from a search about one site. It needn't be the lowest there, nor its charge the stable one. The cell has one defect for about 100 O, and a uniform background cancels any charge. Its O are matched to the perfect film's by the least movement, which also names any vacant site, and a distance from the defect is from the nearest of that site and its H. r²SCAN and LAK are meta-GGAs, and HSE06 is a screened hybrid. A shift is a core electron's binding energy, as XPS sees it, less its element's mean in the perfect cell. An initial-state shift has no hole, and is that of the depth of r²SCAN's 1s level, for the metals too. A shift with the hole comes from the cost in total energy of taking an electron from one atom's O 1s, In 3d, Ga 2p or Zn 2p shell and out of the cell, while the valence electrons relax, without spin, and the atoms and the other core electrons are held. That cost less the 1s level's depth is set against its mean over eight O, or two atoms of that metal, drawn at random from the perfect cell, and the difference is added to the initial-state shift. A defect's cell is aligned with the perfect one on the levels of the half of the atoms that lie furthest from the defect. The atoms described are any hydroxyl's O, the nearest metal to any H on metal and, where electrons are trapped, the nearby metal or pair of metals whose spheres gain most s electrons in r²SCAN. Beside an H, those must also match the metals that hold the electrons in our DFT code. If that leaves no O or no metal, the most changed one is added, which is that within 4 Å whose 1s level the defect moves most, up or down. In, Ga and Zn count as bonded to O within 2.65, 2.35 and 2.5 Å, and to H within 2.45, 2.2 and 2.25, and H to O within 1.3.", "film's_making": "The film is modelled by 8 cubic, periodic and stoichiometric cells of 168 atoms, with no surface and no hydrogen of their own. A learned potential cooled each from a melt, at 270 K/ps from 1,900 to 700 K, at no pressure. r²SCAN relaxed the cells to zero pressure, though a cube keeps a shear stress of about 1 GPa, and aged them: it put a vacancy (neutral, and +2) or a proton at each O, or a hydride beside each metal atom, relaxed, undid that and relaxed again, and kept any form that was over 0.04 eV lower with no O–O or metal–metal bond. A wider search can still find lower ones. A sputtered or ALD film isn't made so, and its structure may differ.", "known_errors": "An initial-state shift can have the wrong sign beside a defect: in our first 450 or so defects, r²SCAN's hole added 0.4 to 1.0 eV at a hydroxyl, and took 0.3 to 1.0 eV from a metal with trapped electrons, 0.2 ± 0.1 from a hydride's metal and 0.1 ± 0.2 from an O beside a vacancy. Beside a charged defect that was alone, with no free carriers, the shifts would be roughly 0.2 eV higher for each positive charge and lower for each negative one, which can be 100% of them, and that isn't added. The few drawn atoms leave the zero of the shifts with a hole unsure by about 0.04 eV, or 8% of a shift of 0.5 eV. In five defects' cells, a cutoff of 600 eV or four k-points moved r²SCAN's shifts by at most 0.01 eV, or 2% of their mean size. Between gases, such shifts were within about 5% of those of PySCF with all electrons, though each metal had only two or three gases. No larger cell was tried, and no second code has repeated a film.", "lab_check": "Against hydroxyls' measured O 1s shifts in eight crystalline hydroxides and oxyhydroxides, r²SCAN's were 14% (0.16 eV) off on average, mostly too small, which passes our bar of 25%. LAK's and HSE06's were 12% off. In amorphous InGaZnO₄, ZnGa₂O₄ and ZnAl₂O₄, seven separations of O 1s from a metal's line, less the same in that metal's own oxide, were 92% (0.23 eV) off in r²SCAN, which misses that bar, though the sources themselves scatter by 0.1 to 0.3 eV. The shifts of metal–metal bonds in GaSe and InSe had the right sign and were 33% too small, but are too few for a test. No shift at a vacancy or a hydride was checked.", "series": "XPS shifts: oxygen vacancies in amorphous InGaZnO₄ (cooled at 270 K/ps)", "cell": {"name": "cell 1, site 146", "atoms_with_no_defect": "In24 Ga24 Zn24 O96", "side_Å": 13.06, "film's_density_g/cm³": 5.75}, "charge": "0", "metals_about_the_vacant_site_in_the_perfect_film": "InGaZn2", "atoms_within_4_Å_of_the_defect_or_described_below,_by_their_numbers_in_this_cell,_xyz_in_Å": "the vacant site: 0.00 0.00 0.00; Zn 54: -1.11 -1.45 0.08; Ga 33: 1.64 -0.59 -0.67; In 4: 0.00 -0.04 2.00; Zn 62: -0.23 2.45 0.04; O 91: 2.29 0.29 0.93; O 77: 0.80 -1.57 -2.17; O 86: -0.42 -2.18 1.84; O 147: -0.16 2.14 2.04; O 156: -1.95 2.22 -0.69; O 154: -2.84 -0.84 0.93; O 116: 2.34 -2.34 -0.25; O 99: 1.59 2.95 -0.33; O 131: 2.72 0.30 -1.99; O 111: -2.04 -2.48 -1.26; Zn 65: -0.92 -2.20 -2.83; O 150: -1.79 0.14 3.34; O 105: 1.44 0.15 3.60; Zn 68: 1.23 -3.10 2.04; O 101: 0.42 1.44 -3.67", "atoms": [{"line": "O 1s of atom 91", "is": "the most changed O within 4 Å", "neighbours_(and_how_many_O_each_metal_has)": "Ga at 1.93 Å (4 O), Ga at 2.00 Å (6 O), In at 2.23 Å (5 O), In at 2.55 Å (5 O)", "from_the_defect_Å": 2.48, "in_the_perfect_film": "Ga at 1.93 Å (6 O), Ga at 1.95 Å (5 O), In at 2.18 Å (5 O)", "moved_from_there_Å": 0.2, "initial-state_shift_in_r²SCAN_eV": -0.05, "of_which_the_change_from_the_perfect_film_eV": 0.44, "shift_with_the_hole_eV": {"r²SCAN": -0.44, "LAK": -0.49, "HSE06": -0.53}}, {"line": "In 3d of atom 4", "is": "a metal with a share of the trapped electrons", "neighbours": "O at 2.16, 2.19, 2.19, 2.25 and 2.55 Å; nearest metal Zn at 2.63 Å", "from_the_defect_Å": 2.0, "in_the_perfect_film": "O at 2.12, 2.12, 2.15, 2.17 and 2.19 Å; nearest metal Zn at 2.85 Å", "moved_from_there_Å": 0.18, "s_electrons_gained_in_r²SCAN": 0.06, "initial-state_shift_in_r²SCAN_eV": 0.34, "of_which_the_change_from_the_perfect_film_eV": 0.2, "shift_with_the_hole_eV": {"r²SCAN": -0.31, "LAK": -0.3, "HSE06": -0.42}}, {"line": "Ga 2p of atom 33", "is": "a metal with a share of the trapped electrons", "neighbours": "O at 1.92, 1.93, 1.93 and 1.98 Å; nearest metal Ga at 2.78 Å", "from_the_defect_Å": 1.87, "in_the_perfect_film": "O at 1.90, 1.90, 1.95, 1.95 and 2.03 Å; nearest metal Ga at 2.81 Å", "moved_from_there_Å": 0.06, "s_electrons_gained_in_r²SCAN": 0.05, "initial-state_shift_in_r²SCAN_eV": 0.29, "of_which_the_change_from_the_perfect_film_eV": 0.41, "shift_with_the_hole_eV": {"r²SCAN": -0.37, "LAK": -0.38, "HSE06": -0.43}}], "other_atoms_within_4_Å": {"columns": "the atom (and its neighbours), its distance from the defect in Å, its initial-state shift in r²SCAN, and the change in that from the perfect film, in eV", "rows": ["Zn 54 (3 O, was 4 O) 1.83 0.58 0.65", "Zn 62 (3 O, was 4 O) 2.47 0.59 0.73", "O 77 (Ga2Zn) 2.80 -0.21 0.28", "O 86 (In2Zn2) 2.88 0.03 -0.20", "O 147 (InZn3) 2.96 0.29 0.21", "O 156 (GaZn2) 3.03 -0.27 0.26", "O 154 (InGaZn) 3.10 -0.38 0.02", "O 116 (InGa2, was InGa2Zn) 3.32 0.07 -0.07", "O 99 (In2Zn) 3.36 0.24 0.16", "O 131 (Ga3) 3.38 0.07 0.00", "O 111 (In2Zn2) 3.45 -0.07 -0.05", "Zn 65 (4 O) 3.70 -0.30 0.03", "O 150 (InGaZn2) 3.80 0.05 -0.12", "O 105 (In2GaZn) 3.88 0.30 -0.05", "Zn 68 (4 O, was 5 O) 3.91 0.30 0.03", "O 101 (GaZn2) 3.97 -0.12 -0.05"]}, "initial-state_shifts_in_r²SCAN_of_the_cell's_95_O": {"mean_change_from_the_perfect_film_of_the_13_within_4_Å_eV": 0.06, "greatest_eV": {"here": 0.82, "at_the_same_sites_in_the_perfect_film": 0.82}, "number_over_+0.8_eV": {"here": 1, "at_the_same_sites_in_the_perfect_film": 1}}, "mean_seconds_for_one_hole_on_16_vCPUs,_with_the_last_two_starting_from_r²SCAN's_orbitals": {"the start in PBEsol": 223, "r²SCAN": 368, "LAK": 439, "HSE06": 2280}, "run_times": ["r²SCAN ground state, with core levels and field gradients, in VASP, 2 runs (167 to 168 atoms): 793 to 940 s each on 16 vCPUs (AMD EPYC).", "single points with a core hole in r²SCAN, then LAK, then HSE06, in VASP, 3 runs (167 atoms): 3,013 to 3,494 s each on 16 vCPUs (AMD EPYC, Intel Xeon).", "LAK ground state, with core levels and field gradients, in VASP (167 atoms): 730 s on 16 vCPUs (AMD EPYC).", "HSE06 ground state, with core levels and field gradients, in VASP (167 atoms): 2,458 s on 16 vCPUs (Intel Xeon)."]}